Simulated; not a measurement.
{"formula": "SrAg2V4O12", "space_group": "P4/nbm", "property": "band gap", "method": {"name": "HSE06, without phonons or spin–orbit coupling, but for the values that name the coupling", "program": "dft", "known_error": "In our tests on 25 oxides of early transition metals to which it gave 2 to 4 eV, HSE06 missed the measured gap, mostly an edge of absorption, by 0.4 eV on average, and was usually too wide."}, "values": {"band_gap_eV": 3.33, "gap_type": "direct", "valence_top_at": "Z", "conduction_bottom_at": "Z", "least_direct_gap_eV": 3.33, "band_gap_with_spin_orbit_eV": 3.3}, "structure": {"origin_choice": 2, "cell": {"a": 10.543, "c": 4.976}, "sites": [["Ag", "4e", 0, 0, 0], ["Sr", "2a", 0.25, 0.25, 0], ["V", "8l", 0.5332, 0.25, 0.5], ["O", "8m", 0.1336, 0.8664, 0.3458], ["O", "16n", 0.0529, 0.1796, 0.2652]], "relaxed_in": "r²SCAN", "starting_structure": "a calculated one from the Materials Project"}, "ground_state": {"method": "r²SCAN", "program": "dft", "energy_above_hull_meV_per_atom": 0, "band_gap_eV": 2.18, "magnetic_order": "none"}, "notes_on_the_results": {"notes": ["The gap with spin–orbit coupling is HSE06's, less the 0.03 eV that the coupling takes from the gap in r²SCAN on this structure."]}, "run_times": {"this_property": ["HSE06 single point with band energies (38 atoms, 45 k-points, bands at 8 k-points): 62 s on 32 vCPUs (AMD EPYC).", "r²SCAN+SOC single point with band energies (38 atoms, 24 k-points, with a search for the band edges over many further k-points): 39 s on 16 vCPUs (AMD EPYC).", "Together these used 43 vCPU-minutes.", "Of these, the runs added for a study of the band edges with spin–orbit coupling (methods run: r²SCAN+SOC) used 10 vCPU-minutes.", "A calculation may also rest on runs that weren't added for it."]}}